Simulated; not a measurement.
{"formula": "Ba2CuMgCr2F14", "space_group": "C2/c", "property": "orbital make-up of the electronic states", "method": {"name": "r²SCAN+U (U = 3 eV on Cu and 1 eV on Cr), with Löwdin's projections of the states", "program": "our DFT code", "known_error": "In our tests on eleven compounds of Cr to Ni, VASP's U, which acts on other orbitals than our DFT code's, gave the d states 1 to 9 points more of the valence edge, in one made the lowest empty state another band's, and moved the d states' centre up by up to 0.4 eV and the anion's p down by up to 0.6 in the five where those were compared, while another choice of orbitals often changes a share by 10 to 60% of itself."}, "notes": ["Our DFT code projects the states on free atoms' orbitals, made orthogonal by Löwdin's method, and our own script averages over energy, so counts and shares are approximate.", "A shell's centre is the mean energy of the middle 80% of its filled states, over all its element's atoms, and its marks are the means around their 10% and 90% points. Its count includes its share of the bonds, so a formally empty shell has one too.", "What a shell has below the lowest energy that is counted, as in the 2s bands of N, O and F, is left out, so its count can be short.", "Energies are from the valence-band top, and states are counted down to −12 eV, or −17 for Ba 5p. A shell may have gaps between its marks, so its centre is a mean and needn't be a level. Weight in a distant band can pull a mark far out, and the centre too.", "The U lowers the filled states of the shell that it acts on and raises the empty ones, so these figures depend on its size.", "The shares of the highest filled and the lowest empty state are means over any states that are degenerate with them. Those within 0.3 eV can differ, since a flatter band nearby can outweigh that state.", "The rest of the states lies in shells that aren't named, such as most elements' outer s, or in no orbital, as between the atoms. Most metals' empty p shells aren't projected on, so their neighbours' counts and shares take in part of that weight.", "The empty d shell of Ba is projected on for the shares, and not for the counts.", "The d shell of Ba is wide enough to take in part of the neighbours' states, so its weight in the filled states can be too high.", "These states are calculated without spin–orbit coupling, which would split Ba 5p.", "The remaining notes are on the crystal's structure and ground state.", "In our tests on five chlorides and bromides, the gap in r²SCAN with a U was up to 1.5 eV too narrow. We have tested no fluoride, whose gap may be several eV too narrow.", "r²SCAN+U can choose the wrong magnetic order, or give one to a crystal that really has none."], "caution": "The crystal's structure or ground state is in some doubt; see the notes after the results.", "values": {"filled_shells": {"Ba 5p": {"electrons_per_atom": 6.0, "centre_eV": -10.28, "lower_mark_eV": -10.4, "upper_mark_eV": -8.9}, "Cu 3d": {"electrons_per_atom": 9.1, "centre_eV": -3.38, "lower_mark_eV": -5.8, "upper_mark_eV": -1.5}, "Cr 3d": {"electrons_per_atom": 3.9, "centre_eV": -2.05, "lower_mark_eV": -5.1, "upper_mark_eV": -0.1}, "F 2p": {"electrons_per_atom": 5.7, "centre_eV": -3.6, "lower_mark_eV": -5.2, "upper_mark_eV": -2.2}}, "shares_within_0.3_eV_of_the_valence_band_top_percent": {"Cr 3d": 68, "F 2p": 27, "Cu 3d": 1, "Ba 5d": 1, "the rest": 3}, "shares_within_0.3_eV_of_the_conduction_band_bottom_percent": {"Cu 3d": 77, "F 2p": 17, "Cr 3d": 3, "the rest": 4}, "shares_of_the_highest_filled_state_percent": {"Cr 3d": 63, "F 2p": 31, "Cu 3d": 3, "Ba 5d": 1, "the rest": 3}, "shares_of_the_lowest_empty_state_percent": {"Cu 3d": 76, "F 2p": 16, "Cr 3d": 4, "the rest": 4}, "other_spins_edge_below_the_valence_band_top_eV": 1.51, "other_spins_edge_above_the_conduction_band_bottom_eV": 2.52, "top_and_bottom_have_opposite_spins": false}, "structure": {"cell": {"a": 13.908, "b": 5.174, "c": 14.402, "beta": 91.33}, "sites": [["Ba", "8f", 0.1854, 0.4334, 0.1205], ["Cu", "4a", 0, 0, 0], ["Mg", "4e", 0, 0.948, 0.25], ["Cr", "8f", 0.1183, 0.4918, 0.3731], ["F", "8f", 0.0055, 0.3849, 0.6629], ["F", "8f", 0.0508, 0.0651, 0.1218], ["F", "8f", 0.0772, 0.3106, 0.4826], ["F", "8f", 0.1086, 0.1999, 0.2903], ["F", "8f", 0.1352, 0.2135, 0.9526], ["F", "8f", 0.1668, 0.2996, 0.7754], ["F", "8f", 0.2534, 0.0912, 0.5917]], "relaxed_in": "r²SCAN+U (U = 3 eV on Cu and 1 eV on Cr)", "starting_structure": "a calculated one from the Materials Project"}, "ground_state": {"method": "r²SCAN+U", "program": "our DFT code", "energy_above_hull_meV_per_atom": 23, "magnetic_order": "ferrimagnetic", "kind_of_order_is_decided_in_this_method": false}, "notes_on_the_results": {"notes": ["The highest energy at which Ba 5p holds most of the states is −10.13 eV, and the next band begins 3.40 eV above that.", "The remaining notes are on the crystal's structure and ground state.", "The magnetic order is undecided, since the lowest states are too close to rank with confidence.", "The electrons with a U may settle in several states, and this is the lowest that a search found in this cell."]}, "run_times": {"this_property": ["Our DFT code, r²SCAN+U single point with density of states, 2 runs (40 atoms, 75 k-points, 576-point k-mesh for the density of states, spin-polarised): 5.7 to 6.7 min each on 16 vCPUs (AMD EPYC).", "Of these, the runs added for the analysis of the shells (methods run: r²SCAN+U) used 91 vCPU-minutes.", "Of these, the runs added for the analysis of the band edges (methods run: r²SCAN+U) used 1.8 vCPU-hours.", "A calculation may also rest on runs that weren't added for it."]}}